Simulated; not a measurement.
{"title": "Co-reactant's ligand exchange, on α-cristobalite SiO₂(101) with 4.9 single silanols per nm²: first POCl₃ binds at O–H and loses Cl as HCl; and in this step H₂O replaces the grafted group's Cl with OH, releasing HCl", "sort": "co-reactant's ligand exchange", "process": "Steps of this sort occur in a co-reactant's half-cycle of atomic layer deposition. These molecules and this surface are one of many combinations that were calculated for comparison, and need not be a working process.", "equation": "O–POCl₂* + H₂O → O–POCl(OH)* + HCl", "notation": "A star marks what is bound to the surface. The atoms before a grafted atom count the surface's hydrogens that its ligands have taken, and it may be bonded to more.", "surface": "α-cristobalite SiO₂(101) with 4.9 single silanols per nm², carrying the product of O–H* + POCl₃ → O–POCl₂* + HCl. Its P atom is bonded to one O of the face's own", "molecules": ["POCl₃, phosphoryl chloride", "H₂O, water", "HCl, hydrogen chloride"], "series": [{"series": "on α-cristobalite SiO₂(101) with 4.9 single silanols per nm²: first MOCl₃ binds at O–H and loses Cl as HCl; and in this step H₂O replaces the grafted group's Cl with OH, releasing HCl", "what_changes": "the central atom M", "here": "P"}, {"series": "on α-cristobalite SiO₂(101) with 4.9 single silanols per nm²: first POL₃ binds at O–H and loses L as HL; and in this step H₂O replaces the grafted group's L with OH, releasing HL", "what_changes": "the ligand L", "here": "Cl"}, {"series": "on α-cristobalite SiO₂(101) with 4.9 single silanols per nm²: first a precursor of P binds at O–H and loses Cl as HCl; and in this step H₂O replaces the grafted group's Cl with OH, releasing HCl", "what_changes": "the rest of the precursor", "here": "POCl₃"}, {"series": "on α-cristobalite SiO₂(101) with 4.9 single silanols per nm²: first POCl₃ binds at O–H and loses Cl as HCl; and in this step H₂O replaces the grafted group's Cl with OH, releasing HCl, with or without a helper, whose own adsorption counts in energies from the gas", "what_changes": "the helping molecule", "here": "none"}], "method": {"slab": "The slab was cut from the bulk crystal, with two sheets of tetrahedra. Its lowest layers are held at the bulk's places, and their cut bonds are capped with H. Its top was annealed with the learned potential PET-MAD-S 1.6, and r²SCAN+rVV10 then chose among several forms. The cell has r²SCAN+rVV10's own lattice constants. For this record DFT relaxed all but the 40 held atoms of the slab's 115 (Si₃₂PH₁₅O₆₅Cl₂), in a periodic cell of 12.86 by 12.86 Å at 99° (1.63 nm²) that is 25 Å high. Any DFT that went into making the slab beforehand, as for its lattice constants, was done in our DFT code, another plane-wave PAW code.", "dft": "Plane-wave PAW DFT in VASP 6.6.1, with a cutoff of 500 eV, the Γ point alone, Gaussian smearing of 0.01 eV and a dipole correction. Each gas is one molecule in a box, at the same cutoff. The PAW datasets are VASP's Cl_h, H_GW, O_GW_new, P_h and Si, whose projectors are applied in real space on slabs. Structures were converged on r²SCAN+rVV10's own forces, to 0.03 eV/Å unless a doubt says otherwise, by our optimiser, in which a learned potential only chooses the next point. Each energy is then a single point from a fresh start, with its total moment held at a whole number. Where a closed shell on a slab had orbitals that polarise easily, or a narrow gap, a start with opposed moments was tried too, and a triplet if that won, if the gap was narrow or, in r²SCAN+rVV10, if one atom had filled and empty levels close together. A molecule with a small gap was tried at other total moments. Other methods began from r²SCAN+rVV10's moments, and on a slab kept an open shell's total. The lowest state is given, and that search can miss a lower one. The values in HSE06-D3(BJ), rev-vdW-DF2 and RPBE are such single points on r²SCAN+rVV10's structures, and not those methods' own minima or saddles. RPBE has no dispersion term, so can put a state that dispersion binds, as it does a large adsorbed molecule, far too high. Short launches in RPBE start each run, seed its spins, and print the charges of r²SCAN+rVV10's orbitals, which they then hold still. Their energies and forces, of which VASP can warn, aren't used.", "search": "Paths were searched with the potential PET-MAD (PET-MAD-S 1.6, learned from r²SCAN without spin), with D3(BJ) added. From 4 choices of reacting atoms it relaxed 190 poses with the bonds half made, tried to climb from 32 of them to saddles, and drove the bonds from 20 other starts, and found 46 paths, repeats included. The choices were of these sorts: at the grafted P, with the molecule's hydrogen going straight to the Cl; at the grafted P, with the molecule's proton passed on by an OH bonded to one Si. A second learned potential made 163 further searches for saddles and relaxed 200 poses of the adsorbed gas. 6 of the lowest paths were then tried in DFT. The record gives one that runs downhill from the gas if there is one, and otherwise the lowest, preferring those without side reactions. Each saddle has a negative curvature in DFT, and was followed down on both sides. A lower path, or another reaction altogether, may exist. Any barrier between the gas and the path's start wasn't searched for in DFT.", "clusters": "A value “on a cluster” is the slab's in HSE06-D3(BJ), plus the named method's less HSE06-D3(BJ)'s on H7Cl2O4PSi, which is cut from each structure around the reacting atoms, with H on its 4 cut bonds. A gas is its own cluster. Those runs are PySCF's, all-electron and scalar-relativistic (X2C), with density fitting and no counterpoise correction. The functionals are in x2c-TZVPPall with added diffuse functions, and the VV10 and rVV10 terms are evaluated on densities that were converged without them. CCSD(T) is on restricted Hartree–Fock orbitals in x2c-TZVPPall, with a frozen core, and without the empty natural orbitals that MP2 and HSE06 hardly fill. MP2 adds those orbitals and the step to x2c-QZVPPall with diffuse functions, without extrapolating. Whatever the cluster leaves out, such as most of a molecule's binding by dispersion, stays the hybrid's. As a test of the cut, the change from r²SCAN+rVV10 to HSE06-D3(BJ) in the reaction energy differs by 0.03 eV between cluster and slab, or 4% of that value. In six other cases, ωB97M-V's values on a cluster lay a mean 0.07 eV (6%) from its values on the whole slab in our DFT code, mostly binding more, and 0.19 eV (25%) for one adsorption.", "zero_point_terms": "They are harmonic, from the vibrations of 11 atoms at and around the reacting bonds, with all the others held. Each is for r²SCAN+rVV10's own states, and needn't suit a method whose value is between others. DFT's are from central differences of 0.03 Å, which soften the turning of an X–H, so that a free H₂'s or HF's reads up to about 200i cm⁻¹. "}, "known_errors": ["This sort of step missed our check against measurements. Against 4 measured apparent activation energies, of silanes with silica's OH and of water with Al–CH₃, with zero-point terms added, r²SCAN+rVV10 was off by 0.27 eV on average (31% of their mean size), and too low in 2. On the same structures the error was 0.26 eV (30%) in HSE06-D3(BJ), 0.28 eV (33%) in rev-vdW-DF2, 0.48 eV (56%) in RPBE. Of 5 differences over 0.3 eV between those cases, r²SCAN+rVV10 had the right sign in 3, and was off by 0.45 eV (55%) on average. One reference was measured in supercritical CO₂, and one is our slope through two measured rates. No barrier of a metal precursor, or on a nitride, was checked. As a rough test of energies, one molecule's ligand exchanges in r²SCAN+rVV10 released this share of a whole cycle's measured heat, which includes the film's condensation: 72% for Al₂O₃. These checks, and any counts of repeated searches, are from calculations in our DFT code, another code. On our DFT code's structures for 81 cases, VASP's barriers and energies differed from that code's by a mean 0.016 eV in r²SCAN+rVV10 (1.4% of their mean size), by 0.009 eV or less in HSE06-D3(BJ) and RPBE (under 1%), and by 0.031 eV in rev-vdW-DF2 (3%). In the 38 quickest of 64 cases that were repeated whole, r²SCAN+rVV10's values differed by a median 0.013 eV (1%). But three of those searches ended with another path or site, and had values up to fourfold, or 1.5 eV, apart.", "In 97 random steps of this kind, searched with one potential, a second search with twice the tries found a path more than 0.1 eV lower, or one with no barrier, in 16, where barriers averaged 0.9 eV. Three slower ones hadn't ended, and neither search can find a mechanism that wasn't among its routes.", "In our DFT code, a finer k-mesh moved barriers and reaction energies by under 0.01 eV on average (under 1%), and by 0.17 eV at most.", "Energies are electronic ones, extrapolated to no smearing, with no zero-point, thermal or entropy terms and no spin–orbit coupling. They hold for this slab and coverage, and the slab's size wasn't varied for this case."], "doubts": ["Some of these results are doubtful; see the notes after them."], "reacting_bonds": {"site_and_mechanism": "at the grafted P, with the molecule's proton passed on by an OH bonded to one Si", "bonds_to_form": ["P112–O116", "H117–O98", "H102–Cl115"], "bonds_to_break": ["O116–H117", "O98–H102", "P112–Cl115"]}, "outcome": "One saddle was found on the path.", "values": [{"quantity": "barrier", "definition": "The energy of the saddle less that of the adsorbed complex. The path itself starts 0.29 eV above the latter, and no barrier between those two was calculated.", "eV": null}, {"quantity": "saddle's energy from the gas", "definition": "The energy of the saddle less that of the reactants apart. It's negative where the saddle lies below the gas's level.", "eV": null}, {"quantity": "reverse barrier", "definition": "The energy of the saddle less that of the path's end.", "eV": null}, {"quantity": "adsorption energy", "definition": "The energy of the adsorbed complex less that of the reactants apart. It's negative where the gas binds, before it reacts. Only places near the reacting sites were searched.", "eV": {"r²SCAN+rVV10": -0.77, "CCSD(T) on a cluster": -0.75, "HSE06-D3(BJ)": -0.75, "rev-vdW-DF2": -0.71, "RPBE": -0.38, "ωB97M-V on a cluster": -0.75}, "agreement": "The slab's 3 methods with dispersion agree on the sign, and span 0.06 eV, or 8% of r²SCAN+rVV10's value. RPBE, without dispersion, has the same sign as r²SCAN+rVV10.", "zero_point_term_to_add_eV": {"r²SCAN+rVV10": 0.11}}, {"quantity": "reaction energy", "definition": "The energy of the products apart less that of the reactants apart. It's negative where the step releases energy. The surface after was relaxed from this path's end, and may not be in its lowest form.", "eV": {"r²SCAN+rVV10": -0.68, "CCSD(T) on a cluster": -0.67, "HSE06-D3(BJ)": -0.61, "rev-vdW-DF2": -0.57, "RPBE": -0.42, "ωB97M-V on a cluster": -0.67}, "agreement": "The slab's 3 methods with dispersion agree on the sign, and span 0.11 eV, or 16% of r²SCAN+rVV10's value. RPBE, without dispersion, has the same sign as r²SCAN+rVV10.", "zero_point_term_to_add_eV": {"r²SCAN+rVV10": -0.03}}, {"quantity": "reaction energy before anything leaves", "definition": "The energy of the path's end less that of the reactants apart.", "eV": {"r²SCAN+rVV10": -1.17, "CCSD(T) on a cluster": -1.1, "HSE06-D3(BJ)": -1.11, "rev-vdW-DF2": -1.03, "RPBE": -0.55, "ωB97M-V on a cluster": -1.11}, "agreement": "The slab's 3 methods with dispersion agree on the sign, and span 0.14 eV, or 12% of r²SCAN+rVV10's value. RPBE, without dispersion, has the same sign as r²SCAN+rVV10.", "zero_point_term_to_add_eV": {"r²SCAN+rVV10": 0.03}}, {"quantity": "desorption energy of what leaves", "definition": "The energy of the products apart less that of the path's end. It includes the surface's relaxation afterwards, and no barrier to it was searched for.", "eV": {"r²SCAN+rVV10": 0.49, "CCSD(T) on a cluster": 0.43, "HSE06-D3(BJ)": 0.5, "rev-vdW-DF2": 0.46, "RPBE": 0.14, "ωB97M-V on a cluster": 0.44}, "agreement": "The slab's 3 methods with dispersion agree on the sign, and span 0.04 eV, or 8% of r²SCAN+rVV10's value. RPBE, without dispersion, has the same sign as r²SCAN+rVV10.", "zero_point_term_to_add_eV": {"r²SCAN+rVV10": -0.05}}], "notes": ["A separate search over sites and conformers found no product of this equation alone that lies more than 0.05 eV below this path's.", "No rate is given, since the barrier or the vibrations that were calculated don't support one.", "HSE06-D3(BJ)'s exact exchange is on VASP's coarser grid (PRECFOCK = Fast). "], "states": {"about": "All of these are r²SCAN+rVV10's, unless a key names another method. An atom's number is its place in the cell, and a bonded neighbour is any atom within about 1.3 times the sum of the covalent radii, which at a saddle can be a mere contact. Energies count from the surface before the step, with any arriving gas far away. An imaginary wavenumber is from DFT's curvature along a direction that the optimiser's model gave, so its size is roughly a lower limit. Stiff vibrations are the harmonic ones above 1300 cm⁻¹, of the atoms around the reacting bonds alone. A slab's gap and edges are those of the whole thin slab at its k-points, surface states and underside included, so they aren't the material's own. Where a molecule has no bound empty level, its LUMO is a state of its box. The dipole is the whole cell's, and is positive where its positive end is on top. Bader's charges are from VASP's smooth valence density, in basins that critic2 found, and in tests lay up to 0.23 e from those of our DFT code (about 6% of Si's, and 10% of H's). ", "in_order": [{"state": "the surface before the step", "is": "a minimum", "lengths_Å": {"H102–Cl115": 3.61, "O98–H102": 0.97, "P112–Cl115": 1.98}, "stiff_vibrations_per_cm": [3552], "bonded_neighbours_Å": {"O98": "H102 0.97, Si74 1.60", "H102": "O98 0.97", "P112": "O113 1.47, O105 1.55, Cl115 1.98, Cl114 1.99", "Cl115": "P112 1.98"}, "bader_charges_e": {"O98": -1.51, "H102": 0.7, "P112": 3.33, "Cl115": -0.57}, "gap_eV": {"r²SCAN+rVV10": 5.86, "HSE06-D3(BJ)": 7.08}, "band_edges_from_the_vacuum_eV": {"r²SCAN+rVV10": {"highest_filled": -7.93, "lowest_empty": -2.07}, "HSE06-D3(BJ)": {"highest_filled": -8.84, "lowest_empty": -1.75}}, "dipole_e_Å": 0.08}, {"state": "the arriving gas", "is": "a molecule of H₂O", "lengths_Å": {"O116–H117": 0.96}, "stiff_vibrations_per_cm": [1629, 3778, 3882], "bonded_neighbours_Å": {"O116": "H117 0.96, H118 0.96", "H117": "O116 0.96"}, "bader_charges_e": {"O116": -1.25, "H117": 0.62}, "homo_lumo_gap_eV": {"r²SCAN+rVV10": 7.19, "HSE06-D3(BJ)": 7.95}}, {"state": "the adsorbed complex", "is": "a minimum off the path, the lowest that was found with the gas whole, which may lie at another site", "energy_eV": -0.77, "lengths_Å": {"O116–H117": 0.96, "H118–O106": 1.72, "O116–H104": 1.76}, "stiff_vibrations_per_cm": [1662, 3341, 3592, 3831], "bonded_neighbours_Å": {"H104": "O100 0.98", "O106": "H109 0.98, Si82 1.63", "O116": "H117 0.96, H118 0.99", "H117": "O116 0.96", "H118": "O116 0.99"}, "bader_charges_e": {"H104": 0.7, "O106": -1.49, "O116": -1.33, "H117": 0.66, "H118": 0.69, "sum over the atoms from the gas": 0.02}, "gap_eV": {"r²SCAN+rVV10": 5.66, "HSE06-D3(BJ)": 6.89}, "dipole_e_Å": 0.42}, {"state": "the path's start", "is": "a minimum", "energy_eV": -0.48, "lengths_Å": {"P112–O116": 3.17, "H117–O98": 2.2, "H102–Cl115": 4.05, "O116–H117": 0.96, "O98–H102": 0.98, "P112–Cl115": 1.97}}, {"state": "the saddle", "is": "a saddle", "lengths_Å": {"P112–O116": 1.72, "H117–O98": 1.24, "H102–Cl115": 2.29, "O116–H117": 1.18, "O98–H102": 0.98, "P112–Cl115": 2.39}, "angles_deg": {"H117–O116–P112": 104, "Cl115–P112–O116": 80, "O116–H117–O98": 164, "H102–O98–H117": 100, "O98–H102–Cl115": 124, "P112–Cl115–H102": 77}, "imaginary_wavenumber_per_cm": 271, "stiff_vibrations_per_cm": [1721, 3380, 3423], "bonded_neighbours_Å": {"O98": "H102 0.98, H117 1.24, Si74 1.67", "H102": "O98 0.98", "P112": "O113 1.48, O105 1.65, O116 1.72, Cl114 2.00, Cl115 2.39", "Cl115": "P112 2.39", "O116": "H118 0.99, H117 1.18, P112 1.72", "H117": "O116 1.18, O98 1.24"}, "bader_charges_e": {"O98": -1.45, "H102": 0.69, "P112": 3.27, "Cl115": -0.6, "O116": -1.36, "H117": 0.68}, "gap_eV": {"r²SCAN+rVV10": 4.47, "HSE06-D3(BJ)": 5.48}, "dipole_e_Å": -0.62}, {"state": "the path's end", "is": "a minimum", "energy_eV": -1.17, "lengths_Å": {"P112–O116": 1.55, "H117–O98": 1.0, "H102–Cl115": 1.32, "O116–H117": 2.75, "O98–H102": 1.69, "P112–Cl115": 5.45}, "stiff_vibrations_per_cm": [2351, 3092, 3130], "bonded_neighbours_Å": {"O98": "H117 1.00, Si74 1.62", "H102": "Cl115 1.32", "P112": "O113 1.47, O116 1.55, O105 1.56, Cl114 1.99", "Cl115": "H102 1.32", "O116": "H118 1.00, P112 1.55", "H117": "O98 1.00"}, "bader_charges_e": {"O98": -1.5, "H102": 0.42, "P112": 3.55, "Cl115": -0.43, "O116": -1.44, "H117": 0.7}, "gap_eV": {"r²SCAN+rVV10": 6.36, "HSE06-D3(BJ)": 7.29}, "dipole_e_Å": -0.29}, {"state": "the surface after the step", "is": "a minimum", "lengths_Å": {"P112–O116": 1.55, "H117–O98": 0.98, "O116–H117": 2.74}, "stiff_vibrations_per_cm": [3172, 3380], "bonded_neighbours_Å": {"O98": "H117 0.98, Si74 1.60", "P112": "O113 1.47, O116 1.55, O105 1.56, Cl114 2.00", "O116": "H118 1.00, P112 1.55", "H117": "O98 0.98"}, "bader_charges_e": {"O98": -1.51, "P112": 3.54, "O116": -1.44, "H117": 0.69}, "gap_eV": {"r²SCAN+rVV10": 6.44, "HSE06-D3(BJ)": 7.53}, "band_edges_from_the_vacuum_eV": {"r²SCAN+rVV10": {"highest_filled": -8.09, "lowest_empty": -1.65}, "HSE06-D3(BJ)": {"highest_filled": -9.0, "lowest_empty": -1.46}}, "dipole_e_Å": -0.19}, {"state": "the leaving gas", "is": "a molecule of HCl", "lengths_Å": {"H102–Cl115": 1.28}, "stiff_vibrations_per_cm": [2971], "bonded_neighbours_Å": {"H102": "Cl115 1.28", "Cl115": "H102 1.28"}, "bader_charges_e": {"H102": 0.3, "Cl115": -0.3}, "homo_lumo_gap_eV": {"r²SCAN+rVV10": 7.79, "HSE06-D3(BJ)": 8.31}}]}, "structures": {"about": "Positions in Å of the reacting groups and the atoms that hold them, with the vacuum along +z. The slab is periodic in its plane, so two bonded atoms may be printed a cell apart. The minima and saddles are r²SCAN+rVV10's.", "the path's start": "Si74 1.20 10.53 12.41; O98 1.01 11.01 13.93; H102 1.62 11.62 14.39; O105 4.89 11.92 14.33; P112 4.07 12.68 15.40; O113 2.62 12.77 15.19; Cl114 4.85 14.53 15.46; Cl115 4.60 11.88 17.12; O116 3.18 9.64 15.42; H117 2.29 9.61 15.05; H118 3.70 9.04 14.87", "the saddle": "Si74 1.21 10.48 12.38; O98 1.12 10.54 14.05; H102 0.83 11.27 14.64; O105 4.90 11.76 14.27; P112 3.61 11.92 15.27; O113 2.82 12.97 14.57; Cl114 4.74 12.20 16.90; Cl115 1.73 11.65 16.72; O116 3.28 10.25 15.04; H117 2.18 10.23 14.59; H118 3.94 9.77 14.49", "the path's end": "Si74 1.10 10.58 12.39; O98 0.90 11.18 13.88; H102 -0.43 11.62 14.83; O105 5.08 11.61 14.22; P112 4.01 11.30 15.31; O113 2.83 12.18 15.29; Cl114 5.05 11.48 17.00; Cl115 -1.39 11.97 15.67; O116 3.64 9.80 15.16; H117 1.65 11.55 14.42; H118 4.29 9.18 14.71"}, "notes_on_the_results": {"doubts": ["Another proposed path, which might be lower, came to nothing in DFT. It reacted in another way first."]}, "run_times": ["search for the lowest product with the learned potential PET-MAD and D3(BJ), 2 runs (117 to 118 atoms): 523 to 721 s each on 16 vCPUs (AMD EPYC).", "first guesses at the step's saddles with the learned potential PET-MAD and D3(BJ), 2 runs (117 to 118 atoms): 571 to 747 s each on 16 vCPUs (AMD EPYC).", "relaxations with a learned potential, and not DFT, 3 runs (115 to 118 atoms): 34 to 78 s each on one shared H100.", "checks of the proposed structures with the learned potential PET-MAD and D3(BJ), 3 runs (117 to 118 atoms): 32 to 141 s each on 8 vCPUs (AMD EPYC, Intel Xeon).", "search for the step's paths with the learned potential PET-MAD and D3(BJ) (118 atoms): 6,943 s on 16 vCPUs (AMD EPYC).", "searches for saddles and their ends with a learned potential, and not DFT, 3 runs (118 atoms): 29 to 489 s each on one shared H100.", "single points of a molecule or a capped cluster in HSE06-D3(BJ), ωB97M-V, r²SCAN+rVV10, in a triple-zeta basis, in PySCF, 7 runs (2 to 15 atoms): 11 to 124 s each on 8 vCPUs (AMD EPYC, Intel Xeon).", "CCSD(T) of a molecule or a capped cluster in a triple-zeta basis, with MP2 in a quadruple-zeta one, in PySCF, 5 runs (12 to 15 atoms): 168 to 686 s each on 16 vCPUs (AMD EPYC, Intel Xeon).", "CCSD(T) of a molecule or a capped cluster in a triple-zeta basis, with MP2 in a quadruple-zeta one, in PySCF, 2 runs (2 to 3 atoms): 8 to 9 s each on 8 vCPUs (AMD EPYC, Intel Xeon)."]}